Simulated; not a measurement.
{"material": "amorphous SiO₂/largely crystalline HfO₂ with an oxide layer of 75% Nd and 25% Mo", "family": "dipole layers between amorphous silica and largely crystalline hafnia", "design": {"dopant": "Nd", "codopant": "Mo", "share": 25}, "added_cations_1e14_per_cm2": {"Mo": 1.81, "Nd": 5.44}, "method": "Learned potentials made this structure. NEP89 quenched the two films, and PET-MAD relaxed them, and then, with every mass set to 25 u, melted the middle of the stack at 5000 K, held it at 3200 K for 4.5 ps, cooled it to 1400 K in 9 ps and then to 100 K, and relaxed it. r²SCAN in our DFT code at 500 eV (PAW, Γ point, dipole correction) then relaxed it for up to 12 steps, towards 0.12 eV/Å. Atoms tagged 0 stayed where the potentials put them, and those tagged 2 moved as one body. The undoped stacks' and crystalline oxides' values were calculated beforehand in our DFT code, with the same PAW files. A threshold shift is the vacuum step of a blank, which is the same stack with a layer of HfO₂, less this stack's. The learned potential is poor for open 4f shells, so it melted La in place of Nd, and only the DFT relaxation tells the two apart. There Nd is trivalent, with its 4f electrons held in the core, so their levels are left out of the gap.", "check_against_measurements": "This method missed its check: for six elements, differences between mean shifts were 0.32 V off, where 0.25 was allowed and predicting no change gives 0.44. That supports a large change's direction, and not its size. The other quantities are unchecked. No measured shift was compared for Mo. No measured shift was compared for Nd.", "limits": "There is no silicon channel, gate metal or fixed charge, and the layer was put at the interface by hand. The potentials have no explicit long-range electrostatics. PET-MAD's energies favour large dipoles more than r²SCAN's do, so it probably exaggerates differences between layers. The slab's free faces can set its gap. The melt's height is fixed by an assumed volume for each oxide, which the added thickness mostly repeats.", "note": "This is one small glass. Its step scatters from glass to glass by 0.6 to 1.2 V, depending on the layer, so only the mean of many is a prediction. A state's shares are as our DFT code divides it among the atoms, and another division would give other shares.", "caution": "Some of these results are doubtful; see the notes after them.", "zero_of_the_shifts": "The blank only adds HfO₂ to HfO₂, which should shift nothing, yet its vacuum step lies 0.26 ± 0.05 V from that of the stack with no layer, for an unknown cause. So the zero of these shifts is unsure by about that much, and those from the blank were mostly more negative than the measured ones.", "threshold_shift_of_all_cells_V": {"mean": -0.444, "standard_error": 0.076, "cells": 126, "mean_from_the_stack_with_no_layer": -0.181}, "r2SCAN": {"vacuum_step_hafnia_less_silica_eV": -0.105, "slab_gap_eV": 2.692, "highest_filled_state_shares": {"Si": 0.0, "O": 0.94, "Hf": 0.05, "Mo": 0.0, "Nd": 0.01}, "lowest_empty_state_shares": {"Si": 0.0, "O": 0.4, "Hf": 0.03, "Mo": 0.56, "Nd": 0.0}, "threshold_shift_V": -1.678, "largest_force_left_eV_per_angstrom": 1.39, "dopants": {"Mo": {"effective_coordination_number": 4.24, "oxygen_bond_angstrom": 1.82, "share_of_its_oxygens_on_Si": 0.0, "share_of_its_oxygens_on_Hf": 0.67}, "Nd": {"effective_coordination_number": 4.94, "oxygen_bond_angstrom": 2.342, "share_of_its_oxygens_on_Si": 0.54, "share_of_its_oxygens_on_Hf": 0.38}}, "Si_O_Si_bridges": 42, "oxygens_on_one_Si": 12, "O_O_bonds": 0}, "structure_from_the_learned_potentials": {"cell_angstrom": [10.5, 10.5, 30.0], "elements": "Si Si Si O O Si O Si O O O O O Si O Si O Si O O O Si O O Si O O O O O Si Si Si O Si Si O Si O O O O Si O Si O O O O O Si Si O O O Si Si O O O Si O O Si O O O O O O O O O O Hf O Hf Hf Hf O O Hf O O O O O O Hf Hf O Hf Hf O O Hf Hf O O Hf Hf Hf O O O Hf O Hf O Hf Hf O O O O O Hf O O Hf O O O O O O O O O O Hf O O O O O Hf O O Hf O O O Hf O O O O O Mo O Nd Nd O Nd Mo O O O O Nd O O Nd Nd O O", "tags": "01111111100001010101110111110010001100111110011111000000000100001001011121112222112112211221212212122121211122121112112211112121121122212122222111111111111111111111111", "positions_angstrom": [[6.223, 4.49, 6.635], [6.329, 4.479, 9.795], [8.472, 2.456, 10.937], [3.998, 3.517, 13.15], [0.317, 5.861, 11.994], [1.434, 5.762, 10.82], [0.864, 4.996, 9.521], [0.018, 6.26, 13.597], [0.681, 8.877, 11.739], [4.187, 0.811, 5.984], [7.568, 8.087, 6.086], [6.368, 3.982, 8.163], [7.666, 4.291, 5.887], [4.499, 7.568, 12.38], [9.73, 7.758, 7.567], [3.438, 0.541, 11.56], [4.166, 2.169, 8.179], [8.25, 1.55, 13.914], [9.373, 4.705, 7.822], [0.617, 5.036, 14.464], [4.157, 0.27, 12.944], [1.573, 8.827, 13.198], [4.89, 8.663, 6.44], [3.58, 4.292, 17.159], [8.294, 1.566, 16.806], [6.777, 6.059, 10.161], [8.947, 2.284, 12.532], [6.837, 9.018, 10.606], [3.679, 10.112, 8.278], [10.27, 10.38, 7.295], [7.28, 10.293, 9.554], [9.988, 9.17, 8.309], [6.169, 7.696, 6.895], [6.127, 0.39, 8.46], [6.132, 7.578, 10.039], [4.136, 4.593, 11.978], [9.416, 6.224, 5.538], [9.2, 7.764, 6.033], [9.734, 3.053, 10.084], [2.558, 4.807, 11.499], [3.04, 8.098, 12.864], [1.545, 10.223, 13.943], [1.641, 8.751, 10.395], [8.571, 9.499, 8.986], [10.389, 3.931, 8.834], [4.69, 7.613, 10.724], [7.899, 1.001, 10.453], [7.318, 3.544, 10.667], [2.012, 7.165, 10.314], [6.759, 2.096, 14.153], [9.216, 4.729, 6.191], [3.746, 9.859, 6.658], [6.428, 7.874, 8.519], [5.076, 3.48, 6.03], [2.205, 9.547, 6.118], [0.645, 10.102, 5.962], [0.906, 2.618, 6.292], [0.977, 9.071, 8.929], [0.717, 1.18, 5.49], [4.895, 4.308, 10.546], [3.995, 2.358, 6.559], [5.842, 6.102, 6.597], [2.51, 2.918, 6.166], [4.596, 0.791, 8.941], [4.629, 0.993, 10.508], [0.59, 2.769, 7.912], [10.373, 3.712, 5.616], [2.858, 9.716, 10.752], [10.183, 8.895, 5.267], [6.148, 6.134, 18.954], [8.085, 10.456, 13.608], [4.667, 5.969, 12.656], [9.71, 4.626, 22.911], [7.978, 0.624, 21.083], [7.756, 9.799, 18.583], [1.08, 5.87, 21.196], [0.961, 0.491, 23.204], [6.21, 8.399, 24.301], [2.706, 3.153, 24.303], [6.21, 9.873, 22.912], [6.213, 0.601, 19.161], [9.653, 1.524, 20.355], [6.209, 1.901, 22.718], [2.92, 3.74, 19.913], [4.505, 8.591, 20.738], [4.458, 1.856, 24.676], [0.96, 1.861, 24.676], [4.398, 0.93, 21.0], [6.405, 1.991, 20.586], [9.709, 3.155, 24.304], [2.711, 9.876, 22.918], [9.466, 7.592, 20.64], [6.206, 3.152, 24.303], [8.193, 3.013, 20.307], [0.96, 7.109, 24.677], [9.713, 8.404, 24.305], [4.405, 10.031, 19.294], [2.71, 1.903, 22.718], [5.838, 8.801, 18.27], [4.459, 0.489, 23.203], [4.457, 5.738, 23.197], [0.813, 8.463, 18.383], [6.213, 7.15, 22.714], [4.431, 5.962, 20.998], [7.955, 1.856, 24.675], [1.757, 4.561, 16.161], [1.94, 2.838, 15.263], [2.486, 1.871, 20.501], [7.96, 7.106, 24.67], [0.959, 5.742, 23.201], [6.164, 7.239, 20.65], [0.956, 4.303, 24.73], [8.083, 7.855, 17.58], [6.234, 8.091, 15.554], [2.981, 0.92, 18.82], [4.458, 4.297, 24.724], [1.058, 4.821, 19.516], [9.633, 9.281, 19.273], [9.716, 1.905, 22.72], [2.71, 8.402, 24.303], [0.975, 8.308, 20.527], [2.577, 6.124, 19.085], [3.155, 6.089, 15.097], [7.607, 8.556, 20.348], [7.958, 4.299, 24.726], [7.945, 6.095, 21.052], [9.712, 9.876, 22.917], [1.455, 7.032, 16.872], [10.031, 6.404, 19.12], [6.209, 4.623, 22.911], [2.752, 7.411, 20.635], [0.51, 4.301, 17.602], [4.461, 7.104, 24.67], [2.708, 7.153, 22.716], [9.72, 7.155, 22.717], [0.924, 0.665, 21.058], [7.958, 5.738, 23.199], [3.506, 8.978, 15.671], [2.706, 4.625, 22.915], [7.959, 0.488, 23.203], [4.462, 9.546, 24.728], [7.958, 9.548, 24.729], [0.962, 9.551, 24.733], [4.312, 4.904, 18.985], [5.784, 8.296, 13.016], [9.05, 1.239, 18.295], [6.726, 5.582, 16.55], [0.776, 7.653, 14.011], [2.828, 8.722, 18.729], [3.129, 7.377, 16.282], [4.447, 6.844, 17.345], [2.202, 0.637, 16.124], [5.604, 10.35, 14.609], [5.703, 3.525, 19.487], [7.97, 4.579, 18.674], [6.489, 7.273, 17.052], [0.717, 9.851, 17.112], [4.486, 1.366, 15.894], [9.124, 1.752, 15.321], [7.437, 2.92, 16.999], [5.258, 3.372, 15.452], [2.247, 1.618, 11.545], [7.5, 0.14, 16.672], [1.459, 2.96, 13.008], [8.096, 8.403, 12.773], [0.538, 2.98, 20.14], [8.951, 6.568, 13.661]]}, "structure_after_r2SCAN": {"cell_angstrom": [10.5, 10.5, 30.0], "elements": "Si Si Si O O Si O Si O O O O O Si O Si O Si O O O Si O O Si O O O O O Si Si Si O Si Si O Si O O O O Si O Si O O O O O Si Si O O O Si Si O O O Si O O Si O O O O O O O O O O Hf O Hf Hf Hf O O Hf O O O O O O Hf Hf O Hf Hf O O Hf Hf O O Hf Hf Hf O O O Hf O Hf O Hf Hf O O O O O Hf O O Hf O O O O O O O O O O Hf O O O O O Hf O O Hf O O O Hf O O O O O Mo O Nd Nd O Nd Mo O O O O Nd O O Nd Nd O O", "tags": "01111111100001010101110111110010001100111110011111000000000100001001011121112222112112211221212212122121211122121112112211112121121122212122222111111111111111111111111", "positions_angstrom": [[6.223, 4.49, 6.635], [6.29, 4.488, 9.79], [8.435, 2.46, 10.902], [3.927, 3.437, 13.064], [0.169, 5.806, 11.669], [1.435, 5.741, 10.672], [0.961, 4.976, 9.345], [-0.251, 6.086, 13.27], [0.627, 8.796, 11.603], [4.187, 0.811, 5.984], [7.568, 8.087, 6.086], [6.368, 3.982, 8.163], [7.666, 4.291, 5.887], [4.402, 7.507, 12.365], [9.73, 7.758, 7.567], [3.369, 0.485, 11.518], [4.166, 2.169, 8.179], [8.12, 1.414, 13.78], [9.373, 4.705, 7.822], [0.345, 4.808, 14.032], [3.984, 0.173, 12.932], [1.404, 8.636, 13.108], [4.89, 8.663, 6.44], [3.327, 4.0, 16.682], [7.955, 1.388, 16.611], [6.741, 6.062, 10.158], [8.928, 2.234, 12.478], [6.807, 9.008, 10.59], [3.679, 10.112, 8.278], [10.27, 10.38, 7.295], [7.27, 10.284, 9.54], [9.988, 9.17, 8.309], [6.169, 7.696, 6.895], [6.127, 0.39, 8.46], [6.076, 7.568, 10.028], [4.045, 4.532, 11.933], [9.416, 6.224, 5.538], [9.2, 7.764, 6.033], [9.757, 3.095, 10.131], [2.464, 4.735, 11.424], [2.909, 7.958, 12.841], [1.308, 10.005, 13.866], [1.663, 8.7, 10.347], [8.571, 9.499, 8.986], [10.389, 3.931, 8.834], [4.636, 7.577, 10.705], [7.896, 1.019, 10.39], [7.304, 3.559, 10.638], [2.061, 7.126, 10.209], [6.603, 1.902, 13.9], [9.216, 4.729, 6.191], [3.746, 9.859, 6.658], [6.428, 7.874, 8.519], [5.076, 3.48, 6.03], [2.205, 9.547, 6.118], [0.645, 10.102, 5.962], [0.906, 2.618, 6.292], [0.977, 9.071, 8.929], [0.717, 1.18, 5.49], [4.848, 4.3, 10.507], [3.995, 2.358, 6.559], [5.842, 6.102, 6.597], [2.51, 2.918, 6.166], [4.596, 0.791, 8.941], [4.612, 0.943, 10.512], [0.59, 2.769, 7.912], [10.373, 3.712, 5.616], [2.893, 9.622, 10.71], [10.183, 8.895, 5.267], [5.776, 5.912, 18.604], [8.024, 10.334, 13.441], [4.524, 5.911, 12.642], [9.177, 4.45, 22.48], [7.441, 0.427, 20.615], [7.214, 9.611, 18.415], [0.588, 5.778, 20.728], [0.428, 0.315, 22.773], [5.677, 8.223, 23.87], [2.173, 2.977, 23.872], [5.677, 9.697, 22.48], [5.681, 0.515, 18.753], [9.122, 1.508, 20.107], [5.676, 1.725, 22.287], [2.421, 3.626, 19.428], [3.914, 8.464, 20.54], [3.925, 1.68, 24.245], [0.427, 1.685, 24.245], [3.911, 0.834, 20.66], [5.88, 1.877, 20.203], [9.176, 2.979, 23.872], [2.178, 9.7, 22.486], [9.054, 7.258, 20.178], [5.674, 2.975, 23.871], [7.643, 2.922, 20.136], [0.427, 6.933, 24.245], [9.18, 8.228, 23.874], [3.983, 9.917, 19.106], [2.177, 1.727, 22.286], [5.398, 8.52, 18.384], [3.926, 0.313, 22.771], [3.924, 5.562, 22.765], [0.464, 9.314, 18.24], [5.68, 6.973, 22.283], [3.902, 5.82, 20.508], [7.422, 1.68, 24.243], [1.553, 4.28, 15.68], [1.65, 2.603, 14.661], [1.975, 1.792, 20.089], [7.428, 6.93, 24.238], [0.426, 5.566, 22.769], [5.666, 7.166, 20.208], [0.423, 4.127, 24.298], [7.479, 7.715, 17.271], [5.466, 8.029, 15.508], [2.548, 0.737, 18.517], [3.925, 4.121, 24.293], [0.521, 4.688, 18.992], [9.087, 9.002, 18.836], [9.183, 1.729, 22.288], [2.177, 8.226, 23.872], [0.508, 8.242, 20.175], [2.026, 6.016, 18.49], [2.242, 6.177, 15.361], [7.256, 8.342, 20.18], [7.425, 4.123, 24.294], [7.394, 5.892, 20.675], [9.179, 9.7, 22.485], [0.6, 7.868, 16.83], [9.335, 5.83, 18.81], [5.676, 4.447, 22.48], [2.217, 7.22, 20.21], [0.273, 4.127, 17.075], [3.928, 6.928, 24.238], [2.175, 6.977, 22.285], [9.187, 6.979, 22.286], [0.414, 0.51, 20.587], [7.425, 5.562, 22.767], [3.012, 8.832, 15.741], [2.173, 4.449, 22.483], [7.426, 0.312, 22.772], [3.929, 9.37, 24.297], [7.425, 9.372, 24.297], [0.429, 9.375, 24.302], [3.849, 4.794, 18.538], [5.72, 8.226, 12.957], [8.526, 1.153, 18.151], [6.286, 5.392, 16.099], [0.444, 7.48, 13.747], [2.518, 8.59, 18.378], [2.427, 7.451, 16.611], [4.002, 6.6, 17.268], [2.078, 0.626, 15.716], [5.511, 10.224, 14.518], [5.202, 3.383, 19.093], [7.416, 4.35, 18.405], [5.936, 6.99, 16.798], [0.302, 10.805, 17.141], [4.329, 1.179, 15.734], [8.884, 1.608, 15.218], [7.053, 2.73, 16.712], [5.114, 3.187, 15.204], [2.157, 1.519, 11.345], [7.175, -0.048, 16.433], [1.068, 2.917, 12.551], [7.976, 8.312, 12.625], [0.053, 2.886, 19.758], [8.675, 6.307, 13.263]]}, "notes_on_the_results": {"known_limit": "Where our DFT code holds a lanthanide's 4f shell in the core, it uses pslibrary's PAW files with an added f projector. That projector was set by agreement with VASP, so a repeat in VASP isn't wholly independent. "}, "run_times": ["melt and quench of 2 cells with the learned potential PET-MAD, 64 runs (167 atoms): 3,159 to 6,174 s each on 4 vCPUs (AMD EPYC).", "r²SCAN relaxation in our DFT code, 128 runs (167 atoms): 173 to 892 s each on 16 vCPUs (AMD EPYC, Intel Xeon).", "HSE06 single point in our DFT code, 4 runs (167 atoms): 528 to 905 s each on 16 vCPUs (AMD EPYC)."]}